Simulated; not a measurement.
{"formula": "B2S3", "space_group": "R-3c", "property": "Bader charges", "method": {"name": "r²SCAN+rVV10, with Bader's analysis of the density", "program": "our DFT code", "known_error": "In our tests on over 100 crystals, our DFT code's and VASP's mean charges of an element differed by 0.01 e in the median, and by about 0.3 e at most, in perchlorates, where our DFT code's match a calculation with all the electrons."}, "notes": ["A Bader charge is not an oxidation state: in a salt it's usually smaller, and in an alloy it also counts how the atoms share the space.", "Our own script averages the atoms' charges, and gives any maximum of the density on a bond between two like atoms of a non-metal or metalloid to those atoms.", "The remaining notes are on the crystal's structure and ground state.", "The gap in r²SCAN+rVV10 is typically 20 to 30% too narrow, by our tests."], "values": {"mean_charges_e": {"B": 1.75, "S": -1.17}, "mean_basin_volumes_Å3": {"B": 4.5, "S": 26.8}}, "structure": {"cell": {"a": 5.438, "c": 20.955}, "sites": [["B", "12c", 0, 0, 0.0838], ["S", "18e", 0.3309, 0, 0.25]], "relaxed_in": "r²SCAN+rVV10", "starting_structure": "a calculated one from the Open Quantum Materials Database"}, "ground_state": {"method": "r²SCAN+rVV10", "program": "our DFT code", "energy_above_hull_meV_per_atom": 79, "magnetic_order": "none"}, "notes_on_the_results": {"notes": ["The remaining notes are on the crystal's structure and ground state.", "The crystal lies 79 meV per atom above another structure of this formula, a measured one (COD 1510827) in space group P2_1/c."]}, "run_times": {"this_property": ["Our DFT code, r²SCAN+rVV10 single point with Bader charges (10 atoms, 245 k-points): 18 s on 4 vCPUs (Intel Xeon)."]}}